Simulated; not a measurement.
{"formula": "SrSe3", "space_group": "P-42_1m", "property": "piezoelectric response", "method": {"name": "r²SCAN+rVV10, from the Berry phases and stresses of strained cells, the Born charges and the vibrations at Γ, at 0 K, with the response to a field in r²SCAN", "program": "dft", "known_error": "In our tests of r²SCAN on three crystals like wurtzite, d₃₃ was 2 to 20% from the measured one, and a soft crystal's coefficients, or those whose electrons' and atoms' parts largely cancel, can be much further off."}, "notes": ["The coefficients are the independent ones of one domain, in Voigt's notation, with x along a and y in the plane of a and b. e is for a held strain, and d for a free crystal. Both change sign in the inverted crystal.", "The remaining notes are on the crystal's structure and ground state.", "The gap in r²SCAN+rVV10 is typically 20 to 30% too narrow, by our tests."], "caution": "The crystal's structure or ground state is in some doubt; see the notes after the results.", "structure": {"cell": {"a": 7.146, "c": 4.016}, "sites": [["Sr", "2a", 0, 0, 0], ["Se", "2c", 0, 0.5, 0.1587], ["Se", "4e", 0.1972, 0.6972, 0.4877]], "relaxed_in": "r²SCAN+rVV10", "starting_structure": "a calculated one from the Alexandria database"}, "values": {"largest_longitudinal_e_C_per_m2": 0.25, "largest_longitudinal_d_pC_per_N": 4.6, "largest_shear_d_pC_per_N": 9.6, "size_of_hydrostatic_d_pC_per_N": 0.0, "largest_longitudinal_g_mV_m_per_N": 31.6, "largest_thickness_coupling_k2_percent": 0.5, "largest_shear_thickness_coupling_k2_percent": 1.4, "largest_clamped_film_e31f_C_per_m2": 0.23, "largest_harvesting_figure_GPa": 0.36, "e_C_per_m2": {"e14": -0.23, "e36": -0.19}, "d_pC_per_N": {"d14": -9.6, "d36": -4.5}, "elastic_constants_GPa": {"C11": 70.6, "C12": 41.0, "C13": 18.6, "C33": 73.6, "C44": 23.6, "C66": 41.9}}, "ground_state": {"method": "r²SCAN+rVV10", "program": "dft", "energy_above_hull_meV_per_atom": 32, "magnetic_order": "none"}, "notes_on_the_results": {"notes": ["The longitudinal e is largest in size along (x, y, z) = (0.58, 0.58, 0.58), at −0.25 C/m². Of that, −0.15 comes from the electrons with the atoms held, and −0.10 from the atoms' shifts, to which the vibration at 95 cm⁻¹ (66% Sr and 34% Se, by kinetic energy) gives −0.10.", "A plate's most nearly longitudinal thickness vibration has a coupling k² of up to 0.5%, with the plate's normal along (x, y, z) = (0.53, 0.53, 0.66). Along it, the static permittivity with the cell held is 15.9, and the stiffness against stretching is 78 GPa. A shear thickness vibration's k² is up to 1.4%, with the normal along the lattice's [110]. Its motion is along (x, y, z) = (0.00, 0.00, 1.00), with an e of 0.23 C/m² in size and a stiffness at zero field of 23.6 GPa. The static permittivity along that normal is 17.0.", "In a film that its substrate holds in the plane, the transverse coefficient e₃₁,f, which is the charge on its faces for a stretch in the plane, is up to 0.23 C/m² in size, with the film's normal along (x, y, z) = (0.51, 0.71, 0.49). With that normal, e₃₁,f is +0.23 C/m² for a stretch along (x, y, z) = (−0.54, −0.19, 0.82), against +0.11 for one across that. Of the +0.23, +0.11 comes from the electrons with the atoms held, and +0.12 from the atoms' shifts, to which the vibration at 68 cm⁻¹ (57% Se and 43% Sr, by kinetic energy) gives +0.11. The harvesting figure e₃₁,f²/ε is up to 0.36 GPa, with the normal along (x, y, z) = (0.52, 0.69, 0.51), where the film's relative permittivity is 16.4.", "In size, the largest longitudinal d is 4.6 pC/N, along (x, y, z) = (0.58, 0.58, 0.58). The largest voltage coefficient g of a plate with electrodes on its faces, which is d over the free crystal's permittivity, both along its normal, is 31.6 mV m/N, along (x, y, z) = (0.57, 0.57, 0.60). The largest shear coefficient of any cut is 9.6 pC/N in size, with the field along a, and the shear in the plane normal to the field. The crystal isn't polar, so an equal pressure on all sides gives no polarisation.", "The remaining notes are on the crystal's structure and ground state.", "Learned potentials relaxed some other structures of this formula and put them higher, and DFT didn't calculate them, so one may still be lower."]}, "run_times": {"this_property": ["r²SCAN+rVV10 finite-difference Γ-point phonons with their ground state (8 atoms, 108 k-points): 1.7 min on 16 vCPUs (Intel Xeon).", "r²SCAN DFPT permittivity and Born charges with their ground state (8 atoms, 108 k-points, further k-points of its own for the field's response): 39 s on 16 vCPUs (Intel Xeon).", "r²SCAN+rVV10 single point with Berry-phase polarisation, 5 runs (8 atoms, 200 k-points): 24 to 65 s each on 4 vCPUs (Intel Xeon), summing to 4.0 min.", "Together these used 53 vCPU-minutes."]}}